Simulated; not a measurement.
{"formula": "CsYSeS", "space_group": "P6_3mc", "property": "relaxed structure and formation energy", "method": {"name": "r²SCAN+rVV10", "program": "dft"}, "notes": ["A learned potential took the relaxation's first steps, and DFT finished it. No distortion of lower symmetry was looked for, except any that an order of spins or orbitals brings, so the crystal may be unstable against one.", "The hull is built from a list of measured and predicted phases of these elements, in the same method. Most of those were relaxed by a learned potential and then loosely by DFT, which in a few left the potential's cell as it was.", "In our tests the cohesive energies of 22 transition metals missed by 0.4 eV per atom on average, and a compound carries its elements' errors in proportion.", "Our list of phases has no other structure of this formula, so none was compared.", "The gap in r²SCAN+rVV10 is typically 20 to 30% too narrow, by our tests."], "structure": {"cell": {"a": 4.134, "c": 16.313}, "sites": [["Cs", "2b", "1/3", "2/3", 0], ["Y", "2a", 0, 0, 0.2428], ["Se", "2b", "1/3", "2/3", 0.3408], ["S", "2b", "1/3", "2/3", 0.6553]], "relaxed_in": "r²SCAN+rVV10", "before_relaxation": {"source": "a calculated one from the Open Quantum Materials Database", "space_group": "P6_3mc", "cell": {"a": 4.18, "c": 16.409}, "sites": [["Cs", "2b", "1/3", "2/3", 0], ["Y", "2a", 0, 0, 0.2428], ["Se", "2b", "1/3", "2/3", 0.3408], ["S", "2b", "1/3", "2/3", 0.6562]]}}, "values": {"formation_energy_eV_per_atom": -2.109, "energy_above_hull_meV_per_atom": 4, "cohesive_energy_eV_per_atom": 4.83, "band_gap_eV": 2.28, "gap_is_direct": false, "least_direct_gap_eV": 2.94, "density_g_per_cm3": 4.58, "volume_Å3_per_atom": 30.18, "magnetic_order": "none", "dimensions_of_bonding": 3, "is_polar": true, "nearest_neighbours_Å": {"Y–S": 2.78, "Y–Se": 2.87, "Cs–S": 3.48}, "neighbours": {"Cs": "3 S at 3.48 Å and 3 Se at 3.53 Å [distorted CsS₃Se₃ trigonal prism]", "Y": "3 S at 2.78 Å and 3 Se at 2.87 Å [YS₃Se₃ octahedron, angles 86 to 96°]", "Se": "3 Y at 2.87 Å and 3 Cs at 3.53 Å", "S": "3 Y at 2.78 Å and 3 Cs at 3.48 Å"}, "lowest_mixture_of_other_formulas": [{"formula": "CsYS2", "space_group": "P6_3/mmc", "share_of_atoms": 0.5, "formation_energy_eV_per_atom": -2.181, "structure_is_by_analogy": true}, {"formula": "CsYSe2", "space_group": "R-3m", "share_of_atoms": 0.5, "formation_energy_eV_per_atom": -2.045, "structure_is_by_analogy": true}], "energy_above_that_mixture_meV_per_atom": 4}, "notes_on_the_results": {"notes": ["Through its 3 Se and 3 S, Y shares edges with 6 Y. That count leaves out Cs.", "The formation energy is relative to bcc Cs, hcp Y (ferromagnetic in r²SCAN+rVV10, unlike the real metal; the moments lower that metal by about 40 meV per Y atom), trigonal Se and orthorhombic S₈.", "No moments survive from a start with parallel spins.", "The band gap is indirect, from Γ to M. The least direct gap lies at M."], "on_the_method": {"known_error": "On compounds with a large volume per atom in our tests, it missed measured formation enthalpies by 0.06 eV per atom and volumes by 1.7% on average. Its competing phases and elements may have used any of our builds. Put on one zero, their energies agreed within 0.13 meV per atom in nine of ten, but about one magnetic run in fifty ended in another state."}}, "run_times": {"relaxation_and_ground_state": ["The learned potential PET-MAD, first guess at the structure, which DFT may not use (8 atoms): 18 s on 4 vCPUs (AMD EPYC).", "r²SCAN+rVV10 single point, 2 runs (8 atoms): 7 s (243 k-points) and 13 s (72 k-points, spin-polarised) on 4 vCPUs (AMD EPYC).", "r²SCAN+rVV10 relaxation (8 atoms, 72 k-points, 6 steps): 13 s on 4 vCPUs (AMD EPYC).", "r²SCAN+rVV10 single point with band energies, 2 runs (8 atoms, 72 k-points): 9 s (bands at 8 k-points) and 14 s (bands at 47 k-points) on 4 vCPUs (AMD EPYC).", "Together these used 4.9 vCPU-minutes."]}}